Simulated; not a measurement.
{"formula": "Ca3ZnAl3Si2", "space_group": "P-62m", "property": "optical response and colour of a metal", "method": {"name": "r²SCAN", "program": "dft", "known_error": "In our tests on 21 metals, its reflectance near 633 nm missed the measured one by 4 percentage points in the median, but by 19 to 28 in copper, TiN and AuAl₂, and in an earlier test by 38 in VN."}, "notes": ["The spectrum is that of independent particles, without local fields or spin–orbit coupling. The free electrons' damping isn't calculated, but taken as 0.1 eV. The transitions between bands are smeared by 0.1 eV, and their lifetimes, which would smooth peaks and dips, are left out.", "A reflectance is a flat surface's at normal incidence, and the colour is that of its mirror reflection in daylight. They and ε are means over polarisations. The film is free-standing and has that mean ε, and the sunlight is AM1.5G. The sphere is far smaller than the wavelength, and a value for a range is a mean over photon energy. The dip is the lowest clear local minimum from 390 to 750 nm, and its place is only rough.", "The lowest plasmon is taken as the first energy at which ε₁ rises through zero with an ε₂ under 2, or under 5 if that zero is sharp. The strongest peak of energy loss can lie far higher. Over 8 eV ε₁ often grazes zero, so the plasmon can be many eV wide, and another zero could have counted. Its energy hasn't been tested against measurement."], "values": {"unscreened_plasma_energy_of_free_electrons_eV": 3.29, "least_unscreened_plasma_energy_over_polarisations_eV": 3.12, "polarisation_of_plasmon_and_onset": "none, as they are those of the mean ε", "lowest_plasmon_eV": 13.83, "interband_onset_eV": null, "reflectance_percent": {"450 nm": 57, "550 nm": 59, "633 nm": 60, "650 nm": 60}, "permittivity_at_633_nm": {"ε1": -1.8, "ε2": 27}, "dip_in_reflectance": {"wavelength_nm": 420, "reflectance_percent": 56}, "interband_ε2": {"0.5 eV": 25, "0.75 eV": 14, "1 eV": 17, "1.25 eV": 32, "1.5 eV": 32, "2 eV": 26, "3 eV": 18, "5 eV": 5.4}, "plasmonic_quality_−ε1/ε2_at_633_nm": 0.07, "colour_CIELAB": {"L*": 81, "a*": 0, "b*": 1, "C*": 1}, "sunlight_absorbed_by_an_opaque_piece_percent": 43, "daylight_through_a_10_nm_film_percent": 18, "width_of_hyperbolic_range_eV": 0.0, "absorption_of_a_small_sphere_in_water_um2_per_um3": {"400 to 700 nm": 13, "700 to 1350 nm": 3.3}, "mean_interband_ε2_from_800_to_2500_nm": 23}, "structure": {"cell": {"a": 6.954, "c": 4.38}, "sites": [["Ca", "3f", 0.4193, 0, 0], ["Zn", "1a", 0, 0, 0], ["Al", "3g", 0.7565, 0, 0.5], ["Si", "2d", "1/3", "2/3", 0.5]], "relaxed_in": "r²SCAN", "starting_structure": "a calculated one from the Alexandria database"}, "ground_state": {"method": "r²SCAN", "program": "dft", "energy_above_hull_meV_per_atom": 16, "magnetic_order": "none"}, "notes_on_the_results": {"notes": ["The free electrons' plasma energy is 3.29 eV (3.4 across c and 3.1 along c). The mean ε₁ first rises through zero at 0.67 eV, but with an ε₂ of 17 that is too damped to count as a plasmon. The lowest zero that is sharp, or has little loss, is the plasmon at 13.83 eV.", "Up to 8 eV, the mean ε₂ of the transitions between bands has a local peak of 35 at 1.7 eV. It is already over 1 at 0.3 eV, the lowest energy that is looked at, so no onset is given. A clear window, in which it stays under 1 just above the plasmon, is looked for only where the plasmon lies under 5 eV.", "At 633 nm, depending on the polarisation, it reflects 58% across c and 62% along c, a contrast of 3 points by the unrounded values.", "The absorption of a small sphere of it in water has no strong, clear peak between 0.5 and 5 eV, but rises to 97 μm² per μm³ by 5 eV. The sphere's plasmon needs ε₁ near −3.5 and a small ε₂.", "From 3.57 eV to 4.37 eV, ε₁ is negative for one polarisation and positive for another, and that is the widest of several such stretches. But to count as hyperbolic it has to be larger in size than ε₂ in both, and no such range is 0.05 eV wide. Within that stretch it comes nearest at 4.04 eV, where ε is −8.2 + 7.8i across c and 3.3 + 9.6i along c."]}, "run_times": {"this_property": ["r²SCAN single point with independent-particle optics (9 atoms, 490 k-points, 99 bands, k·p interpolation between the k-points): 63 s on 4 vCPUs (AMD EPYC)."]}}